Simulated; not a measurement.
{"formula": "SnAsI5", "space_group": "P-1", "property": "Mössbauer parameters", "of": {"nucleus": "119Sn"}, "method": {"name": "r²SCAN+rVV10", "program": "dft", "known_error": "In our tests its isomer shifts missed 27 measured ones by 0.12 mm/s on average, and its splittings were typically a quarter off, and too large for tin(II)."}, "notes": ["The parameters are for atoms at rest. Velocities are for the γ ray of 23.87 keV. The splitting has the sign of eQVzz, for the excited level's tabulated quadrupole moment Q of −132 mb (Stone, IAEA, INDC(NDS)-0833, 2021).", "The isomer shift is against CaSnO₃ or SnO₂, from the density at the nucleus by a straight line that is fitted to the measured shifts of 27 sites. How well it ranks similar crystals hasn't been tested.", "Spin–orbit coupling is left out, which can move the gradients at and beside Sn and I. In our tests it moved some heavy elements' by next to nothing, and Bi's in Bi₂Se₃ by over half.", "The remaining notes are on the crystal's structure and ground state.", "The gap of a halide in r²SCAN+rVV10 is typically 25 to 35% too narrow, by our tests."], "caution": "The crystal's structure or ground state is in some doubt; see the notes after the results.", "values": {"sites": {"Sn": {"isomer_shift_mm_per_s": 3.78, "quadrupole_splitting_mm_per_s": 0.35, "Vzz_1e21_V_per_m2": -4.09, "asymmetry": 0.35, "Vzz_axis": "at 32° to its shortest bond (to I)"}}}, "structure": {"cell": {"a": 4.351, "b": 7.365, "c": 17.929, "alpha": 87.19, "beta": 90.5, "gamma": 71.78}, "sites": [["Sn", "2i", 0.2889, 0.4206, 0.1144], ["As", "2i", 0.1525, 0.4921, 0.618], ["I", "2i", 0.3194, 0.3004, 0.7448], ["I", "2i", 0.1044, 0.7482, 0.4475], ["I", "2i", 0.0502, 0.8756, 0.8465], ["I", "2i", 0.3665, 0.2751, 0.9629], ["I", "2i", 0.3801, 0.243, 0.3448]], "relaxed_in": "r²SCAN+rVV10", "starting_structure": "a calculated one from the Alexandria database"}, "ground_state": {"method": "r²SCAN+rVV10", "program": "dft", "energy_above_hull_meV_per_atom": 10, "magnetic_order": "none"}, "notes_on_the_results": {"notes": ["By Löwdin's projections, Sn's valence shell holds 1.94 s and 1.73 p electrons, of which the p orbital along the axis of Vzz holds 0.60 electrons, and the two across it 0.56 each on average. These counts move charge from anions to cations, so they compare only between sites with like neighbours, and to about 0.03 electron. In our tests an imbalance of under 0.2 electron followed the gradient poorly. In a few test crystals an s electron was worth about +3.6 mm/s of shift, and a p electron −0.4.", "The remaining notes are on the crystal's structure and ground state.", "The crystal's relaxation moved far from the starting structure."]}, "run_times": {"this_property": ["r²SCAN+rVV10 single point with electric field gradients (14 atoms, 80 k-points): 26 s on 16 vCPUs (Intel Xeon).", "r²SCAN+rVV10 single point (14 atoms, 80 k-points): 50 s on 16 vCPUs (Intel Xeon).", "Together these used 20 vCPU-minutes."]}}